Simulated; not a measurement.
{"material": "β-Al₀.₅Ga₁.₅O₃/β-AlGaO₃ on β-Al₀.₂₅Ga₁.₇₅O₃(010)", "family": "junctions of β-Ga₂O₃'s alloys", "design": {"substrate": "beta-Al0.25Ga1.75O3", "face": "010", "first": "beta-Al0.5Ga1.5O3", "second": "beta-AlGaO3"}, "junction": "β-Al₀.₅Ga₁.₅O₃/β-AlGaO₃ on β-Al₀.₂₅Ga₁.₇₅O₃(010)", "structure": "β-gallia", "substrate": "β-Al₀.₂₅Ga₁.₇₅O₃", "face": "(010)", "method": {"program": "dft", "version": "0.2.0 for most permittivities and relaxations of superlattices", "settings": "PAW at 520 eV. Each layer is relaxed in r²SCAN as a strained bulk crystal. Its band edges are those of a dielectric-dependent hybrid, which is PBE0 with its share of exact exchange set once to the inverse of the layer's electronic permittivity in r²SCAN. r²SCAN adds the shifts from a finer k-mesh and from spin–orbit coupling. The potentials at the atoms of an r²SCAN superlattice line up the two layers, whose middles are held while the interfaces relax, and the barriers are the mean of its two interfaces'."}, "check_against_measurements": {"summary": "The barrier for electrons was compared with 10 measured junctions of β-(Al,Ga)₂O₃ on β-Ga₂O₃ (Bhuiyan et al., 2020, 2021 and 2023; Wakabayashi et al., 2018), each a valence offset from photoemission plus measured gaps, with up to 52% Al, which was rounded to eighths. Its mean error was 0.07 eV in a value and 0.12 eV in a change between two junctions, but nine of the ten come from one laboratory and are uncertain by 0.15 to 0.2 eV, and four are on (100), which isn't offered here since its calculated value depends by up to 0.2 eV on where the alloy's cell is cut. The barrier for holes, on which the type of alignment rests, failed its check, and the face's effect, alloys with In or more Al, other substrates and the gaps are unchecked.", "properties": {"barrier for electrons": {"bar": "met", "least_change_taken_as_resolved": "0.2 eV"}}, "failed": {"barrier for holes": "an error in a change of 0.133 eV, against a bar of 0.06 and 0.125 for predicting no change"}}, "warnings": "An alloy is one small ordered cell, the interfaces are undoped, and the atoms don't vibrate. Whether a layer could be grown, or would relax its strain, separate or take another structure, is untested.", "definitions": "The barrier for electrons is the second layer's conduction edge less the first's, and that for holes is the first's valence edge less the second's. Of the four methods, the last is the result, and the only one that the check against measurements speaks of. The substrate only sets the lattice in the plane. Strain is positive under tension, against a lattice that in an alloy is interpolated linearly between calculated ones.", "barriers_from_the_first_layer_into_the_second_eV": {"r²SCAN": {"electrons": 0.556, "holes": -0.092}, "HSE06": {"electrons": 0.538, "holes": -0.057}, "dielectric-dependent hybrid": {"electrons": 0.608, "holes": 0.073}, "that hybrid with spin–orbit coupling": {"electrons": 0.608, "holes": 0.073}}, "calculated_alignment": "between straddling and staggered, as one barrier is under 0.1 eV", "layers": [{"material": "β-Al₀.₅Ga₁.₅O₃", "is_an_ordered_model_of_an_alloy": true, "strains_along_the_cell_vectors_in_the_plane_percent": [0.42, 0.46], "principal_strains_in_the_plane_percent": [0.41, 0.48], "strain_along_the_growth_percent": -0.6, "mean_bonds_A": {"Al–O": 1.942, "Ga–O": 1.991, "Ga–O in tetrahedra": 1.845}, "electronic_permittivity_r2scan": 3.56, "share_of_exact_exchange": 0.281, "orbitals_of_the_edges_r2scan": {"valence": {"O 2p": 0.984, "Ga 4p": 0.006, "Ga 3d": 0.006}, "conduction": {"O 2s": 0.305, "O 2p": 0.046, "Al 3s": 0.074, "Ga 4s": 0.559, "Ga 4p": 0.014}}, "gap_eV": {"r²SCAN": 3.337, "HSE06": 4.467, "dielectric-dependent hybrid": 5.512, "that hybrid with spin–orbit coupling": 5.513}, "structure_before_relaxing_A": {"symbols": ["O", "O", "O", "O", "O", "O", "O", "O", "O", "O", "O", "O", "Al", "Al", "Ga", "Ga", "Ga", "Ga", "Ga", "Ga"], "cell": [[5.785, 0.0, 0.0], [-2.9179, 11.843862, 0.0], [0.0, 0.0, 2.998993]], "positions": [[0.154896, 1.954237, 0.0], [2.752158, 2.048988, 0.0], [0.039466, 5.874555, 0.0], [2.827633, 5.969306, 0.0], [0.114941, 9.794874, 0.0], [2.712203, 9.889625, 0.0], [4.286583, 0.047375, 1.499496], [1.573892, 3.872943, 1.499496], [4.171153, 3.967694, 1.499496], [-1.304054, 7.876168, 1.499496], [1.293208, 7.970919, 1.499496], [-1.419484, 11.796486, 1.499496], [2.976424, 4.026913, 0.0], [-0.109324, 7.816949, 0.0], [1.349626, 1.895018, 1.499496], [1.517474, 9.948844, 1.499496], [4.336464, 1.065948, 0.0], [-1.469364, 10.777914, 0.0], [-0.010414, 4.855983, 1.499496], [2.877514, 6.987878, 1.499496]]}, "structure_after_relaxing_A": {"symbols": ["O", "O", "O", "O", "O", "O", "O", "O", "O", "O", "O", "O", "Al", "Al", "Ga", "Ga", "Ga", "Ga", "Ga", "Ga"], "cell": [[5.785, 0.0, 0.0], [-2.9179, 11.843862, 0.0], [0.0, 0.0, 2.989032]], "positions": [[0.152193, 1.979508, 0.0], [2.778558, 2.12522, 0.0], [0.030996, 5.92335, 0.0], [2.836104, 5.920512, 0.0], [0.088542, 9.718642, 0.0], [2.714907, 9.864354, 0.0], [4.281915, 0.030832, 1.494516], [1.605252, 3.912021, 1.494516], [4.128713, 4.018501, 1.494516], [-1.261614, 7.825361, 1.494516], [1.261847, 7.931841, 1.494516], [-1.414815, 11.81303, 1.494516], [2.965813, 4.067209, 0.0], [-0.098713, 7.776653, 0.0], [1.376151, 1.913917, 1.494516], [1.490949, 9.929945, 1.494516], [4.333985, 1.092987, 0.0], [-1.466885, 10.750875, 0.0], [-0.019395, 4.859191, 1.494516], [2.886494, 6.98467, 1.494516]]}}, {"material": "β-AlGaO₃", "is_an_ordered_model_of_an_alloy": true, "strains_along_the_cell_vectors_in_the_plane_percent": [1.24, 1.39], "principal_strains_in_the_plane_percent": [1.22, 1.45], "strain_along_the_growth_percent": -1.38, "mean_bonds_A": {"Al–O": 1.938, "Ga–O in tetrahedra": 1.85}, "electronic_permittivity_r2scan": 3.36, "share_of_exact_exchange": 0.298, "orbitals_of_the_edges_r2scan": {"valence": {"O 2p": 0.981, "Ga 4p": 0.007}, "conduction": {"O 2s": 0.302, "O 2p": 0.06, "Al 3s": 0.197, "Ga 4s": 0.424, "Ga 4p": 0.015}}, "gap_eV": {"r²SCAN": 3.801, "HSE06": 4.948, "dielectric-dependent hybrid": 6.194, "that hybrid with spin–orbit coupling": 6.194}, "structure_before_relaxing_A": {"symbols": ["O", "O", "O", "O", "O", "O", "O", "O", "O", "O", "O", "O", "Al", "Al", "Al", "Al", "Ga", "Ga", "Ga", "Ga"], "cell": [[5.785, 0.0, 0.0], [-2.9179, 11.843862, 0.0], [0.0, 0.0, 2.950434]], "positions": [[0.154896, 1.954237, 0.0], [2.752158, 2.048988, 0.0], [0.039466, 5.874555, 0.0], [2.827633, 5.969306, 0.0], [0.114941, 9.794874, 0.0], [2.712203, 9.889625, 0.0], [4.286583, 0.047375, 1.475217], [1.573892, 3.872943, 1.475217], [4.171153, 3.967694, 1.475217], [-1.304054, 7.876168, 1.475217], [1.293208, 7.970919, 1.475217], [-1.419484, 11.796486, 1.475217], [2.976424, 4.026913, 0.0], [-0.109324, 7.816949, 0.0], [1.349626, 1.895018, 1.475217], [1.517474, 9.948844, 1.475217], [4.336464, 1.065948, 0.0], [-1.469364, 10.777914, 0.0], [-0.010414, 4.855983, 1.475217], [2.877514, 6.987878, 1.475217]]}, "structure_after_relaxing_A": {"symbols": ["O", "O", "O", "O", "O", "O", "O", "O", "O", "O", "O", "O", "Al", "Al", "Al", "Al", "Ga", "Ga", "Ga", "Ga"], "cell": [[5.785, 0.0, 0.0], [-2.9179, 11.843862, 0.0], [0.0, 0.0, 2.932903]], "positions": [[0.199798, 1.932201, 0.0], [2.744019, 2.080499, 0.0], [0.042991, 5.938378, 0.0], [2.824108, 5.905484, -0.0], [0.123081, 9.763363, 0.0], [2.667302, 9.91166, 0.0], [4.283059, -0.016447, 1.466451], [1.582031, 3.841432, 1.466451], [4.126252, 3.989729, 1.466451], [-1.259153, 7.854132, 1.466451], [1.285069, 8.00243, 1.466451], [-1.415959, 11.860309, 1.466451], [2.943689, 4.03186, 0.0], [-0.076589, 7.812002, 0.0], [1.382361, 1.890071, 1.466451], [1.484739, 9.953791, 1.466451], [4.347269, 1.083007, 0.0], [-1.480169, 10.760854, -0.0], [-0.021219, 4.838923, 1.466451], [2.888319, 7.004938, 1.466451]]}}], "superlattice": {"thicknesses_A": {"β-Al₀.₅Ga₁.₅O₃": 10.5, "β-AlGaO₃": 10.3}, "atoms_held": [2, 5, 9, 12, 16, 19, 22, 25, 29, 32, 36, 39, 44, 47, 50, 53, 58, 61, 64, 67, 71, 74, 78, 81, 85, 88, 93, 96, 100, 103, 107, 110, 113, 116, 121, 124, 127, 130, 135, 138], "structure_before_relaxing_A": {"symbols": ["O", "O", "O", "O", "O", "O", "O", "O", "O", "O", "O", "O", "O", "O", "O", "O", "O", "O", "O", "O", "O", "O", "O", "O", "O", "O", "O", "O", "O", "O", "O", "O", "O", "O", "O", "O", "O", "O", "O", "O", "O", "O", "Al", "Al", "Al", "Al", "Al", "Al", "Al", "Ga", "Ga", "Ga", "Ga", "Ga", "Ga", "Ga", "Ga", "Ga", "Ga", "Ga", "Ga", "Ga", "Ga", "Ga", "Ga", "Ga", "Ga", "Ga", "Ga", "Ga", "O", "O", "O", "O", "O", "O", "O", "O", "O", "O", "O", "O", "O", "O", "O", "O", "O", "O", "O", "O", "O", "O", "O", "O", "O", "O", "O", "O", "O", "O", "O", "O", "O", "O", "O", "O", "O", "O", "O", "O", "O", "O", "Al", "Al", "Al", "Al", "Al", "Al", "Al", "Al", "Al", "Al", "Al", "Al", "Al", "Al", "Ga", "Ga", "Ga", "Ga", "Ga", "Ga", "Ga", "Ga", "Ga", "Ga", "Ga", "Ga", "Ga", "Ga"], "cell": [[5.785, 0.0, 0.0], [-2.9179, 11.843862, 0.0], [0.0, 0.0, 20.726772]], "positions": [[0.152193, 1.979508, 0.0], [0.152193, 1.979508, 2.989032], [0.152193, 1.979508, 5.978064], [0.152193, 1.979508, 8.967096], [2.778558, 2.12522, 2.989032], [2.778558, 2.12522, 5.978064], [2.778558, 2.12522, 8.967096], [0.030996, 5.92335, 0.0], [0.030996, 5.92335, 2.989032], [0.030996, 5.92335, 5.978064], [0.030996, 5.92335, 8.967096], [2.836104, 5.920512, 2.989032], [2.836104, 5.920512, 5.978064], [2.836104, 5.920512, 8.967096], [0.088542, 9.718642, 0.0], [0.088542, 9.718642, 2.989032], [0.088542, 9.718642, 5.978064], [0.088542, 9.718642, 8.967096], [2.714907, 9.864354, 2.989032], [2.714907, 9.864354, 5.978064], [2.714907, 9.864354, 8.967096], [4.281915, 0.030832, 1.494516], [4.281915, 0.030832, 4.483548], [4.281915, 0.030832, 7.47258], [1.605252, 3.912021, 1.494516], [1.605252, 3.912021, 4.483548], [1.605252, 3.912021, 7.47258], [1.605252, 3.912021, 10.461612], [4.128713, 4.018501, 1.494516], [4.128713, 4.018501, 4.483548], [4.128713, 4.018501, 7.47258], [-1.261614, 7.825361, 1.494516], [-1.261614, 7.825361, 4.483548], [-1.261614, 7.825361, 7.47258], [-1.261614, 7.825361, 10.461612], [1.261847, 7.931841, 1.494516], [1.261847, 7.931841, 4.483548], [1.261847, 7.931841, 7.47258], [-1.414815, 11.81303, 1.494516], [-1.414815, 11.81303, 4.483548], [-1.414815, 11.81303, 7.47258], [-1.414815, 11.81303, 10.461612], [2.965813, 4.067209, 0.0], [2.965813, 4.067209, 2.989032], [2.965813, 4.067209, 5.978064], [2.965813, 4.067209, 8.967096], [-0.098713, 7.776653, 2.989032], [-0.098713, 7.776653, 5.978064], [-0.098713, 7.776653, 8.967096], [1.376151, 1.913917, 1.494516], [1.376151, 1.913917, 4.483548], [1.376151, 1.913917, 7.47258], [1.490949, 9.929945, 1.494516], [1.490949, 9.929945, 4.483548], [1.490949, 9.929945, 7.47258], [1.490949, 9.929945, 10.461612], [4.333985, 1.092987, 0.0], [4.333985, 1.092987, 2.989032], [4.333985, 1.092987, 5.978064], [4.333985, 1.092987, 8.967096], [-1.466885, 10.750875, 2.989032], [-1.466885, 10.750875, 5.978064], [-1.466885, 10.750875, 8.967096], [-0.019395, 4.859191, 1.494516], [-0.019395, 4.859191, 4.483548], [-0.019395, 4.859191, 7.47258], [2.886494, 6.98467, 1.494516], [2.886494, 6.98467, 4.483548], [2.886494, 6.98467, 7.47258], [2.886494, 6.98467, 10.461612], [0.199798, 1.932201, 11.928064], [0.199798, 1.932201, 14.860967], [0.199798, 1.932201, 17.79387], [2.744019, 2.080499, 11.928064], [2.744019, 2.080499, 14.860967], [2.744019, 2.080499, 17.79387], [2.744019, 2.080499, 0.0], [0.042991, 5.938378, 11.928064], [0.042991, 5.938378, 14.860967], [0.042991, 5.938378, 17.79387], [2.824108, 5.905484, 11.928064], [2.824108, 5.905484, 14.860967], [2.824108, 5.905484, 17.79387], [2.824108, 5.905484, 0.0], [0.123081, 9.763363, 11.928064], [0.123081, 9.763363, 14.860967], [0.123081, 9.763363, 17.79387], [2.667302, 9.91166, 11.928064], [2.667302, 9.91166, 14.860967], [2.667302, 9.91166, 17.79387], [2.667302, 9.91166, 0.0], [1.365159, 11.827415, 10.461612], [1.365159, 11.827415, 13.394515], [1.365159, 11.827415, 16.327418], [1.365159, 11.827415, 19.260321], [1.582031, 3.841432, 13.394515], [1.582031, 3.841432, 16.327418], [1.582031, 3.841432, 19.260321], [4.126252, 3.989729, 10.461612], [4.126252, 3.989729, 13.394515], [4.126252, 3.989729, 16.327418], [4.126252, 3.989729, 19.260321], [-1.259153, 7.854132, 13.394515], [-1.259153, 7.854132, 16.327418], [-1.259153, 7.854132, 19.260321], [1.285069, 8.00243, 10.461612], [1.285069, 8.00243, 13.394515], [1.285069, 8.00243, 16.327418], [1.285069, 8.00243, 19.260321], [1.501941, 0.016447, 13.394515], [1.501941, 0.016447, 16.327418], [1.501941, 0.016447, 19.260321], [2.943689, 4.03186, 11.928064], [2.943689, 4.03186, 14.860967], [2.943689, 4.03186, 17.79387], [-0.076589, 7.812002, 11.928064], [-0.076589, 7.812002, 14.860967], [-0.076589, 7.812002, 17.79387], [-0.076589, 7.812002, 0.0], [1.382361, 1.890071, 10.461612], [1.382361, 1.890071, 13.394515], [1.382361, 1.890071, 16.327418], [1.382361, 1.890071, 19.260321], [1.484739, 9.953791, 13.394515], [1.484739, 9.953791, 16.327418], [1.484739, 9.953791, 19.260321], [4.347269, 1.083007, 11.928064], [4.347269, 1.083007, 14.860967], [4.347269, 1.083007, 17.79387], [-1.480169, 10.760854, 11.928064], [-1.480169, 10.760854, 14.860967], [-1.480169, 10.760854, 17.79387], [-1.480169, 10.760854, 0.0], [-0.021219, 4.838923, 10.461612], [-0.021219, 4.838923, 13.394515], [-0.021219, 4.838923, 16.327418], [-0.021219, 4.838923, 19.260321], [2.888319, 7.004938, 13.394515], [2.888319, 7.004938, 16.327418], [2.888319, 7.004938, 19.260321]]}, "structure_after_relaxing_A": {"symbols": ["O", "O", "O", "O", "O", "O", "O", "O", "O", "O", "O", "O", "O", "O", "O", "O", "O", "O", "O", "O", "O", "O", "O", "O", "O", "O", "O", "O", "O", "O", "O", "O", "O", "O", "O", "O", "O", "O", "O", "O", "O", "O", "Al", "Al", "Al", "Al", "Al", "Al", "Al", "Ga", "Ga", "Ga", "Ga", "Ga", "Ga", "Ga", "Ga", "Ga", "Ga", "Ga", "Ga", "Ga", "Ga", "Ga", "Ga", "Ga", "Ga", "Ga", "Ga", "Ga", "O", "O", "O", "O", "O", "O", "O", "O", "O", "O", "O", "O", "O", "O", "O", "O", "O", "O", "O", "O", "O", "O", "O", "O", "O", "O", "O", "O", "O", "O", "O", "O", "O", "O", "O", "O", "O", "O", "O", "O", "O", "O", "Al", "Al", "Al", "Al", "Al", "Al", "Al", "Al", "Al", "Al", "Al", "Al", "Al", "Al", "Ga", "Ga", "Ga", "Ga", "Ga", "Ga", "Ga", "Ga", "Ga", "Ga", "Ga", "Ga", "Ga", "Ga"], "cell": [[5.785, 0.0, 0.0], [-2.9179, 11.843862, 0.0], [0.0, 0.0, 20.726772]], "positions": [[0.175585, 1.953473, -0.050649], [0.152446, 1.98076, 2.983751], [0.152193, 1.979508, 5.978064], [0.188428, 1.965286, 9.02274], [2.774558, 2.12314, 2.987466], [2.778558, 2.12522, 5.978064], [2.761353, 2.111903, 9.005616], [0.036526, 5.931404, 0.017522], [0.031566, 5.927479, 2.991236], [0.030996, 5.92335, 5.978064], [0.032109, 5.923861, 8.958906], [2.835643, 5.916424, 2.991301], [2.836104, 5.920512, 5.978064], [2.831061, 5.908806, 8.956161], [0.107084, 9.742894, -0.032226], [0.092433, 9.720924, 2.987539], [0.088542, 9.718642, 5.978064], [0.092319, 9.730997, 8.962205], [2.714493, 9.863091, 2.983663], [2.714907, 9.864354, 5.978064], [2.728575, 9.874742, 8.967493], [4.285574, 0.039332, 1.499034], [4.281915, 0.030832, 4.483548], [4.291234, 0.044505, 7.478154], [1.601028, 3.900639, 1.493886], [1.605252, 3.912021, 4.483548], [1.602852, 3.905284, 7.473612], [1.586969, 3.854174, 10.449593], [4.129626, 4.004047, 1.500494], [4.128713, 4.018501, 4.483548], [4.130054, 4.002624, 7.472246], [-1.26231, 7.839785, 1.500347], [-1.261614, 7.825361, 4.483548], [-1.262329, 7.82479, 7.467894], [-1.262369, 7.839395, 10.441468], [1.266023, 7.943211, 1.493811], [1.261847, 7.931841, 4.483548], [1.26312, 7.936204, 7.472637], [-1.418691, 11.804866, 1.49903], [-1.414815, 11.81303, 4.483548], [-1.409364, 11.81994, 7.464625], [-1.410865, 11.866277, 10.444043], [2.95403, 4.048345, 0.016725], [2.963269, 4.058925, 2.992434], [2.965813, 4.067209, 5.978064], [2.955863, 4.049998, 8.960245], [-0.095951, 7.785269, 2.992146], [-0.098713, 7.776653, 5.978064], [-0.094696, 7.786458, 8.95571], [1.364844, 1.900212, 1.478192], [1.376151, 1.913917, 4.483548], [1.369104, 1.910876, 7.486084], [1.502257, 9.943857, 1.477837], [1.490949, 9.929945, 4.483548], [1.495081, 9.941141, 7.477869], [1.506643, 9.948945, 10.464374], [4.339459, 1.08784, -0.005031], [4.332089, 1.097328, 2.992521], [4.333985, 1.092987, 5.978064], [4.347145, 1.116513, 8.968987], [-1.465276, 10.747086, 2.99263], [-1.466885, 10.750875, 5.978064], [-1.457254, 10.775536, 8.969792], [-0.02186, 4.856925, 1.503622], [-0.019395, 4.859191, 4.483548], [-0.02258, 4.856496, 7.468703], [2.889025, 6.987193, 1.503533], [2.886494, 6.98467, 4.483548], [2.885159, 6.986337, 7.469958], [2.890095, 6.986123, 10.438619], [0.211335, 1.94075, 11.930066], [0.199798, 1.932201, 14.860967], [0.199317, 1.93124, 17.787266], [2.747234, 2.091498, 11.923884], [2.744019, 2.080499, 14.860967], [2.745928, 2.082204, 17.792194], [2.760934, 2.102545, -0.032203], [0.038795, 5.927849, 11.917173], [0.042991, 5.938378, 14.860967], [0.042588, 5.934676, 17.79658], [2.824515, 5.90561, 11.919475], [2.824108, 5.905484, 14.860967], [2.82454, 5.909304, 17.796491], [2.82996, 5.912694, 0.017505], [0.106415, 9.750723, 11.965533], [0.123081, 9.763363, 14.860967], [0.120873, 9.761975, 17.792167], [2.704108, 9.900903, 11.98287], [2.667302, 9.91166, 14.860967], [2.66762, 9.912743, 17.787359], [2.692075, 9.890216, -0.050729], [1.368079, 11.879438, 10.443326], [1.368223, 11.833235, 13.38702], [1.365159, 11.827415, 16.327418], [1.361511, 11.820083, 19.264276], [1.58325, 3.845098, 13.39483], [1.582031, 3.841432, 16.327418], [1.584522, 3.851399, 19.25929], [4.125132, 4.003898, 10.441759], [4.125894, 3.989362, 13.389619], [4.126252, 3.989729, 16.327418], [4.125108, 4.003411, 19.266532], [-1.257753, 7.838817, 13.393336], [-1.259153, 7.854132, 16.327418], [-1.257957, 7.840582, 19.266812], [1.26828, 7.945791, 10.446497], [1.283881, 7.99655, 13.395031], [1.285069, 8.00243, 16.327418], [1.282351, 7.992646, 19.259257], [1.509684, 0.028633, 13.399593], [1.501941, 0.016447, 16.327418], [1.505609, 0.024409, 19.264449], [2.94693, 4.041084, 11.917339], [2.943689, 4.03186, 14.860967], [2.945579, 4.040198, 17.796964], [-0.085848, 7.795902, 11.920648], [-0.076589, 7.812002, 14.860967], [-0.078283, 7.804013, 17.797225], [-0.087279, 7.794557, 0.01679], [1.39466, 1.909782, 10.465977], [1.385934, 1.899678, 13.399673], [1.382361, 1.890071, 16.327418], [1.38974, 1.902651, 19.243348], [1.481135, 9.950486, 13.408397], [1.484739, 9.953791, 16.327418], [1.47705, 9.941496, 19.243557], [4.355214, 1.105551, 11.930643], [4.347269, 1.083007, 14.860967], [4.347987, 1.080297, 17.796605], [-1.465161, 10.782501, 11.929483], [-1.480169, 10.760854, 14.860967], [-1.481199, 10.764567, 17.796742], [-1.472052, 10.756147, -0.005008], [-0.018202, 4.840655, 10.439182], [-0.021995, 4.840409, 13.391615], [-0.021219, 4.838923, 16.327418], [-0.019329, 4.841447, 19.269564], [2.885725, 7.001903, 13.390222], [2.888319, 7.004938, 16.327418], [2.886398, 7.002711, 19.269598]]}}, "run_times": ["r²SCAN relaxation of a strained layer in the DFT code, 2 runs (20 atoms): 40 to 49 s each on 16 vCPUs (Intel Xeon).", "r²SCAN bands and permittivity of a strained layer in the DFT code, 2 runs (20 atoms): 56 to 95 s each on 16 vCPUs (AMD EPYC).", "r²SCAN, HSE06, dielectric-dependent hybrid and spin–orbit levels of a strained layer in the DFT code, 2 runs (20 atoms): 77 to 129 s each on 16 vCPUs (AMD EPYC).", "r²SCAN relaxation of the superlattice (140 atoms): 78 s on 16 vCPUs (AMD EPYC)."]}